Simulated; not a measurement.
{"formula": "SrLaCoFeO6", "space_group": "Cm", "property": "band gap", "method": {"name": "HSE06, without phonons or spin–orbit coupling", "program": "dft", "known_error": "In our tests on 44 magnetic insulators of 3d metals, HSE06 missed the measured gap, mostly an edge of absorption, by 0.7 eV on average, and was usually too wide."}, "notes": ["Those differ slightly, which adds to the error of any difference between the runs, and can by itself fail a check.", "The least direct gap is taken within one spin.", "HSE06 can hold up moments and open a false gap in a compound that is really a metal, as many with one d electron or a mixed valence are.", "Coordinates of k are in the reciprocal axes of the conventional cell.", "The remaining notes are on the crystal's structure and ground state.", "r²SCAN+U can choose the wrong magnetic order, or give one to a crystal that really has none."], "structure": {"cell": {"a": 9.417, "b": 5.428, "c": 5.477, "beta": 125.46}, "sites": [["Sr", "2a", 0, 0, 0], ["La", "2a", 0.4993, 0, 0.4966], ["Co", "2a", 0.75, 0, 0.2497], ["Fe", "2a", 0.2496, 0, 0.7493], ["O", "2a", 0.5025, 0, 0.9518], ["O", "2a", 0.9969, 0, 0.5355], ["O", "4b", 0.2261, 0.2569, 0.4754], ["O", "4b", 0.2732, 0.2499, 0.0308]], "relaxed_in": "r²SCAN+U (U = 2.3 eV on Co and 2.5 eV on Fe)", "starting_structure": "a calculated one from the Materials Project"}, "values": {"band_gap_eV": 0.88, "gap_type": "indirect", "valence_top_at": "zone-boundary point k = (1, 0, −0.5)", "conduction_bottom_at": "zone-boundary point k = (1, 0, 0)", "least_direct_gap_eV": 1.7, "least_direct_gap_at": "zone-boundary point k = (0.5, 0.5, 0)", "sizes_of_the_largest_moments_within_atomic_spheres_μB": {"Fe": 3.85, "Co": 1.46}}, "ground_state": {"method": "r²SCAN+U", "program": "dft", "energy_above_hull_meV_per_atom": 2, "band_gap_eV": 0.18, "magnetic_order": "ferromagnetic"}, "notes_on_the_results": {"notes": ["Both edges belong to the majority spin.", "The remaining notes are on the crystal's structure and ground state.", "The crystal's relaxation began in space group R3m with 20 atoms in the primitive cell, and didn't keep that symmetry."]}, "run_times": {"this_property": ["HSE06 single point with band energies, 2 runs (10 atoms, 4×4×4 k-mesh, spin-polarised): 57 s (bands at 7 k-points) and 61 s (bands at 3 k-points) on 16 vCPUs (AMD EPYC).", "PBEsol+U single point, 6 runs (10 atoms, 3×3×3 k-mesh, spin-polarised): 10 to 18 s each on 4 vCPUs (AMD EPYC), summing to 93 s.", "PBEsol+U search for the lowest filling of the orbitals (10 atoms, 3×3×3 k-mesh, spin-polarised, light settings): 2.4 min on 4 vCPUs (AMD EPYC).", "HSE06 single point with band energies (10 atoms, 4×4×4 k-mesh, bands at 3 k-points, spin-polarised): 2.2 min on 16 vCPUs (AMD EPYC).", "Together these used 82 vCPU-minutes."]}}